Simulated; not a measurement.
{"formula": "CdZnTe2", "space_group": "R3m", "property": "point defect", "of": {"defect": "Cd on Zn's site"}, "method": {"name": "r²SCAN+rVV10 supercell at one k-point, searched from several starting structures in PBEsol, corrected for its size, and set against HSE06's band edges", "program": "VASP 6.6.1, with our DFT code for the band edges and the permittivity, and pydefect 0.10.1 for the correction", "known_error": "This sort of defect wasn't checked systematically, but donors' levels deeper than 0.1 eV were 0.4 eV from measured ones on average, and anion vacancies' 0.6 eV; formation energies were 0.5 eV off for Schottky and Frenkel pairs, nearly all in halides, and a like calculation of neutral oxygen vacancies was 0.8 eV off."}, "notes": ["Charges from +2 to −2 were calculated, in a supercell of 48 atoms whose images lie 11.8 Å apart. There, at one mean-value k-point, away from Γ, VASP relaxed 15 defect structures with PBEsol, and then, with r²SCAN+rVV10, the best at each charge that the defect held. A relaxation stops, often at its first step in the second functional, once it is predicted to gain under 4 meV more in the first or 8 meV in the second, and that gain is counted. One that runs out of steps may have up to 50 meV left. The size correction (after Kumagai and Oba) uses a static permittivity of 10.5 to 10.7 by axis.", "An electron that might trap itself beside it wasn't sought. Only the nearest neighbours are listed, so longer bonds may be left out.", "The remaining notes are on the crystal's structure and ground state.", "The gap in r²SCAN+rVV10 is typically 20 to 30% too narrow, by our tests.", "With spin–orbit coupling a gap in r²SCAN+rVV10 is usually too narrow, so it needn't be nearer the real one than the gap without."], "values": {"host_band_gap_eV": 1.69, "stable_charges": [0], "transition_levels": [], "formation_energy_with_fermi_level_at_valence_band_top_eV": {"0": -0.09}, "formation_energy_with_fermi_level_in_mid_gap_eV": -0.09, "growth_for_these_energies": {"favours_the_defect": "most", "chemical_potentials_from_elements_at_0_K_eV": {"Cd": 0.0, "Zn": -0.04}, "in_equilibrium_with": ["the phases into which the crystal would decompose, in its place", "solid CdTe from the Materials Project", "solid ZnTe from the Materials Project"]}}, "structure": {"cell": {"a": 4.446, "c": 21.933}, "sites": [["Cd", "3a", 0, 0, 0], ["Zn", "3a", 0, 0, 0.4977], ["Te", "3a", 0, 0, 0.128], ["Te", "3a", 0, 0, 0.6176]], "relaxed_in": "r²SCAN+rVV10", "starting_structure": "a calculated one from the Alexandria database"}, "ground_state": {"method": "r²SCAN+rVV10", "program": "our DFT code", "energy_above_hull_meV_per_atom": 21, "magnetic_order": "none"}, "notes_on_the_results": {"notes": ["Aligned by the mean electrostatic potential, HSE06's valence-band top lies 0.23 eV below r²SCAN+rVV10's, and its conduction-band bottom 0.22 eV above r²SCAN+rVV10's, whose gap is 1.23 eV with the supercell's settings. These values leave out spin–orbit coupling, which narrows the ground state's gap by 0.27 eV. Unless it is said below, a deep level stays put while those edges move, so its depth changes by that edge's shift.", "The defect is neutral at every Fermi level, with no level in the gap.", "At a charge of 0, it has 4 Te at 2.79 to 2.83 Å, where Zn had 4 Te at 2.63 to 2.69 Å.", "These energies put the crystal 21 meV per atom above its competing phases of other formulas, which is within the functional's error, so it is taken as level with them, which narrows the chemical potentials' range or fixes them.", "When neutral it costs about nothing, so it mixes freely with the host.", "The remaining notes are on the crystal's structure and ground state.", "Another structure of this formula, one from the Materials Project in space group I-42d, lies 18 meV per atom below the crystal."]}, "run_times": {"this_property": ["Our DFT code, r²SCAN single point, 2 runs (4 atoms): 6 s (108 k-points) and 7 s (338 k-points) on 4 vCPUs (AMD EPYC).", "Our DFT code, r²SCAN single point with band energies, 3 runs (4 atoms): from 4 s (108 k-points, bands at 3 k-points) to 15 s (196 k-points, bands at 4 k-points) on 4 vCPUs (AMD EPYC), summing to 27 s.", "Our DFT code, HSE06 single point (4 atoms, 108 k-points): 17 s on 16 vCPUs (AMD EPYC).", "Our DFT code, r²SCAN DFPT Γ-point phonons, permittivity and Born charges with their ground state (4 atoms, 196 k-points, 784-point k-mesh for the density and further k-points of its own for the field's response): 33 s on 16 vCPUs (AMD EPYC).", "pydefect, finite-size charge corrections, 12 runs: 3 to 4 s each on 4 vCPUs (AMD EPYC), summing to 37 s.", "Its runs, timed or not, include those on the perfect crystal, and any on an element, but not those behind its hull of competing phases."]}}